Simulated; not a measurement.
{"formula": "Co3InSnS2", "space_group": "R-3m", "property": "point defect", "of": {"defect": "Se on S's site"}, "method": {"name": "HSE06 supercell at one k-point, with the atoms held where r²SCAN left them after a search in PBEsol, and corrected for its size", "program": "VASP 6.6.1, with our DFT code for the band gap and the permittivities, and pydefect 0.10.1 for the correction", "known_error": "This sort of defect wasn't checked systematically, but donors' levels deeper than 0.1 eV were 0.3 eV from measured ones on average, and anion vacancies' 0.5 eV."}, "notes": ["Charges from +2 to −2 were calculated, in a supercell of 56 atoms whose images lie 10.5 Å apart. There, at one mean-value k-point, away from Γ, VASP relaxed 14 defect structures with PBEsol, and then, with r²SCAN, the best at each charge that the defect held. A relaxation stops, often at its first step in the second functional, once it is predicted to gain under 4 meV more in the first or 8 meV in the second, and that gain is counted. One that runs out of steps may have up to 50 meV left. The size correction (after Kumagai and Oba) uses a static permittivity of 51 to 52 by axis.", "VASP then ran HSE06 on one of the defect's structures and on the perfect cell, with the atoms held. Those are the states that were stable in r²SCAN or might become so, and the hybrid hasn't tested any other charge. The valence-band top is the perfect cell's highest level, moved by r²SCAN's step from its k-point to the true top, and the gap of 0.7 eV is HSE06's by our DFT code. These values leave out spin–orbit coupling, which hardly changes the ground state's gap.", "An electron that might trap itself beside it wasn't sought. Only the nearest neighbours are listed, so longer bonds may be left out.", "HSE06 may make the gap of a non-magnetic compound of Co far too wide, as it does pyrite's by over 1 eV, so levels may lie nearer one edge or both than is given.", "The remaining notes are on the crystal's structure and ground state.", "r²SCAN puts the magnetic metals Cr, Fe and Co too low in energy beside many of their compounds, so this crystal's energy above the hull may be too high."], "caution": "The crystal's structure or ground state is in some doubt; see the notes after the results.", "values": {"host_band_gap_eV": 0.72, "stable_charges": [0], "transition_levels": []}, "structure": {"cell": {"a": 5.252, "c": 13.528}, "sites": [["Co", "9d", 0.5, 0, 0.5], ["In", "3a", 0, 0, 0], ["Sn", "3b", 0, 0, 0.5], ["S", "6c", 0, 0, 0.279]], "relaxed_in": "r²SCAN", "starting_structure": "a calculated one from the Materials Project"}, "ground_state": {"method": "r²SCAN", "program": "our DFT code", "energy_above_hull_meV_per_atom": 34, "magnetic_order": "none"}, "notes_on_the_results": {"notes": ["The defect is neutral at every Fermi level, with no level found in the gap. No positive state was found to be stable in the gap. No negative state was found to be stable in the gap.", "Counting from the valence-band top, the study from r²SCAN's energies, in the same gap, has no level in the gap.", "At a charge of 0, it has 3 Co at 2.27 Å, where S had 3 Co at 2.15 Å.", "The remaining notes are on the crystal's structure and ground state.", "In r²SCAN, a gap as narrow as this crystal's is often half the real one, or less."]}, "run_times": {"this_property": ["Our DFT code, r²SCAN single point (7 atoms, 108 k-points): 7 s on 4 vCPUs (AMD EPYC).", "Our DFT code, HSE06 single point with band energies, 2 runs (7 atoms, 5×5×5 k-mesh): 35 s (bands at 3 k-points) and 49 s (bands at 5 k-points) on 16 vCPUs (AMD EPYC).", "Our DFT code, HSE06 single point (7 atoms, 5×5×5 k-mesh): 21 s on 16 vCPUs (AMD EPYC).", "Our DFT code, r²SCAN single point with band energies (7 atoms, 6×6×6 k-mesh, bands at 4 k-points): 7 s on 4 vCPUs (AMD EPYC).", "Our DFT code, r²SCAN DFPT Γ-point phonons, permittivity and Born charges with their ground state (7 atoms, 7×7×7 k-mesh, further k-points of its own for the field's response): 45 s on 16 vCPUs (AMD EPYC).", "pydefect, finite-size charge corrections, 11 runs: 2 s each on 4 vCPUs (Intel Xeon), summing to 22 s.", "Its runs, timed or not, include those on the perfect crystal, and the semilocal search for the defect's structures."]}}